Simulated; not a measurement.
{"formula": "LaV2O6(IO3)", "space_group": "Pbcm", "property": "point defect", "of": {"defect": "interstitial H"}, "method": {"name": "r²SCAN supercell at one k-point, searched from several starting structures in PBEsol, corrected for its size, and set against HSE06's band edges", "program": "VASP 6.6.1, with our DFT code for the band edges and the permittivity, and pydefect 0.10.1 for the correction"}, "notes": ["Charges from +1 to −1 were calculated, in a supercell of 104 atoms whose images lie 10.2 Å apart. There, at one mean-value k-point, away from Γ, VASP relaxed eleven defect structures with PBEsol, and then, with r²SCAN, the best at each charge that the defect held. A relaxation stops, often at its first step in the second functional, once it is predicted to gain under 4 meV more in the first or 8 meV in the second, and that gain is counted. One that runs out of steps may have up to 50 meV left. The size correction (after Kumagai and Oba) uses a static permittivity of 12 to 22 by axis.", "Only its likeliest places were calculated, so a lower one may have been missed. Only the nearest neighbours are listed, so longer bonds may be left out. In such a compound of V, HSE06's gap may be too wide as well as too narrow, and the levels' depths err with it. The edges' error also passes into the formation energies of charged states, and of those with a shallow or localised carrier.", "The remaining notes are on the crystal's structure and ground state.", "In our tests on thirteen oxides of pentavalent V, the gap in r²SCAN was from 13% narrower than the measured one to 30% wider, and more often wider."], "caution": "Some of these results are doubtful; see the notes after them.", "values": {"host_band_gap_eV": 3.95, "stable_charges": [1, 0], "further_charges_may_be_stable": true, "transition_levels": [{"charges": "+1/0", "above_valence_band_eV": 2.5, "below_conduction_band_eV": 1.46}], "formation_energy_with_fermi_level_at_valence_band_top_eV": {"+1": -1.3, "0": 1.2}, "formation_energy_with_fermi_level_in_mid_gap_eV": 0.68, "growth_for_these_energies": {"chemical_potentials_from_elements_at_0_K_eV": {"H": -1.57}, "in_equilibrium_with": ["solid LaVO₄ from the Materials Project", "solid V₂O₅ from our own calculations", "solid H₂O from the Materials Project"]}, "unpaired_electrons": {"+1": 0, "0": 1}, "capture_of_a_carrier": {"charge_before": 0, "captures": "hole", "zero_phonon_line_eV": 2.5, "relaxation_energy_eV": 0.8, "mean_phonon_energy_meV": null, "huang_rhys_factor": null, "classical_barrier_to_nonradiative_capture_eV": null, "emission_peak_if_radiative_eV": 1.7, "emission_width_at_300_K_eV": 0.63}}, "structure": {"cell": {"a": 7.105, "b": 14.63, "c": 7.285}, "sites": [["La", "4d", 0.1521, 0.0485, 0.25], ["V", "4c", 0.4726, 0.25, 0], ["V", "4d", 0.1789, 0.7711, 0.25], ["I", "4d", 0.2961, 0.4421, 0.25], ["O", "4c", 0.7442, 0.25, 0], ["O", "4d", 0.0095, 0.6951, 0.25], ["O", "4d", 0.0833, 0.8735, 0.25], ["O", "4d", 0.4619, 0.7768, 0.25], ["O", "4d", 0.4773, 0.9953, 0.25], ["O", "8e", 0.1761, 0.5082, 0.0718], ["O", "8e", 0.3404, 0.1591, 0.0416]], "relaxed_in": "r²SCAN", "starting_structure": "a measured one from the Crystallography Open Database"}, "ground_state": {"method": "r²SCAN", "program": "our DFT code", "energy_above_hull_meV_per_atom": 0, "magnetic_order": "none"}, "notes_on_the_results": {"notes": ["Aligned by the mean electrostatic potential, HSE06's valence-band top lies 0.61 eV below r²SCAN's, and its conduction-band bottom 0.55 eV above r²SCAN's, whose gap is 2.80 eV with the supercell's settings. These values leave out spin–orbit coupling, which hardly changes the ground state's gap. Unless it is said below, a deep level stays put while those edges move, so its depth changes by that edge's shift.", "At a charge of +1, it has 1 O at 1.00 Å. At a charge of 0, with one unpaired electron and 80% of the atoms' spin on one V, it has 1 O at 1.00 Å. At a charge of −1, it has 1 O at 1.00 Å.", "By these energies the crystal can't form from I₂ and O₂ at 1000 K and 1 bar (−1.06 eV for I and −1.10 eV for O), so the growth that needs the least of those gases is taken, whether or not it is the best. From H₂ gas at 1000 K and 1 bar, whatever else that would form, H⁺ costs −2.16 eV with the Fermi level at the valence-band top.", "At a charge of 0 the defect can capture a hole from the valence-band top, which frees 2.50 eV. The atoms then rearrange, by 5.5 amu^½ Å in mass-weighted distance, and give 0.80 eV to phonons, so the emission peaks at 1.70 eV. Of that relaxation, 0.26 eV is the correction for the cell's size, mostly for the ions' polarisation beyond it. The motion and its forces are only those within the cell. An atom moves by 1.5 Å or more, so that distance is too long if a like site lies nearer. By the forces that set off that motion, the phonons' mean energy is 84 meV, and so the Huang–Rhys factor is 9.5. That makes the band 0.61 eV wide at half its height in the cold, and 0.63 eV at 300 K. The two states' parabolas cross 0.90 eV up, which is the classical barrier to capture without light. Any error in HSE06's gap passes into these energies. One pair of parabolas doesn't describe so long a move, so the phonons' energy, the Huang–Rhys factor and the barrier can't be trusted. The hole is taken from its band's edge, though by this method it first traps itself in this crystal, by 0.57 eV, which would lower the zero-phonon line by as much. In our tests in GaN, this method's emission peaks were 0.15 to 0.9 eV too low.", "The energy at a charge of −1 turns on whether one of its orbitals shifts with a band edge from r²SCAN to HSE06, so neither that nor its levels are settled. Whether a charge more negative than 0 is stable isn't known, since that turns on an energy that this method can't give.", "These numbers aren't settled, and are only for information. With the Fermi level at the valence-band top, the formation energy came out at 5.11 eV at a charge of −1. Counted from the valence-band top, the runs put the level (0/−1) at 3.91 eV.", "Steam and hydrogen's other gaseous compounds are counted only as solids at 0 K, so in a crystal that hydrogen reduces easily the true formation energy is higher. With the Fermi level less than 1.30 eV above the valence-band top its energy is below zero, so it would form until it had pushed the Fermi level back."], "on_the_method": {"known_error": "This sort of defect wasn't checked systematically, but donors' levels deeper than 0.1 eV were 0.4 eV from measured ones on average, and anion vacancies' 0.6 eV; formation energies were 0.5 eV off for Schottky and Frenkel pairs, nearly all in halides, and a like calculation of neutral oxygen vacancies was 0.8 eV off."}}, "run_times": {"this_property": ["Our DFT code, r²SCAN single point (52 atoms, 18 k-points): 28 s on 4 vCPUs (AMD EPYC).", "Our DFT code, HSE06 single point with band energies (52 atoms, 18 k-points, bands at 1 k-point): 7.7 min on 32 vCPUs (AMD EPYC).", "Our DFT code, r²SCAN single point with band energies (52 atoms, 24 k-points, bands at 4 k-points): 16 s on 16 vCPUs (AMD EPYC).", "Our DFT code, r²SCAN DFPT Γ-point phonons, permittivity and Born charges with their ground state (52 atoms, 24 k-points, further k-points of its own for the field's response): 6.4 min on 16 vCPUs (AMD EPYC).", "pydefect, finite-size charge corrections, 13 runs: 2 to 3 s each on 4 vCPUs (Intel Xeon), summing to 27 s.", "Its runs, timed or not, include those on the perfect crystal, and any on an element, but not those behind its hull of competing phases."]}}